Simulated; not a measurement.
{"material": "amorphous Lu₀.₆Sr₀.₄O₀.₇₉N₀.₃₄ on GaN", "family": "amorphous insulators on GaN and silicon carbide", "design": {"channel": "GaN", "host": "Lu", "guest": "Sr", "share": 0.4, "nitrogen": 0.3}, "what": "one periodic stack of partly crystallised Lu₀.₆Sr₀.₄O₀.₇₉N₀.₃₄ and GaN(0001), with two interfaces", "formula": "Ga120Lu30Sr20H18N140O44", "method": "Quenched from the melt with the learned potential PET-MAD, and partly relaxed in r²SCAN with the channel's inner planes held. The barriers use this stack's line-up, HSE06 edges for the channel, and dielectric-dependent PBE0 edges for the vibrating glass. The channel is two mirrored halves, whose backs are capped with hydrogen and face each other across a gap.", "check_against_measurements": {"summary": "Barriers for holes were compared with 18 photoemission values from three groups, mostly of simple oxides on GaN. A change of insulator within one group's values was 0.63 eV off, against 1.03 eV for predicting no change, but among the metal oxides alone it was hardly better than predicting no change. Barriers for electrons failed the same check (1.6 eV off, no better than no change), and oxynitrides, the interface's own dipole and the other properties are unchecked.", "properties": {"barrier for holes": {"bar": "missed, with an error in a change of 0.63 eV, where 0.5 was allowed and predicting no change gives 1.03", "least_change_taken_as_resolved": "0.65 eV"}}, "failed": {"barrier for electrons": "an error in a change of 1.63 eV, against a bar of 0.50 and 1.60 for predicting no change"}}, "known_limit": "Against 12 measured cases on GaN and SiC, ten of this method's conduction edges were within about 0.8 eV, as often high as low. MgO's was about 3 eV too low, and that of an oxide of Al and Ti 1.5 eV too high. So a change in the barrier for electrons between insulators was no better than predicting none.", "caveats": ["By our own rule, a cell is partly crystallised if its cations' strongest Bragg peak is over half a perfect crystal's. Glassy ones have 0.15 to 0.4 of it, and some lie between.", "The hybrid's gaps of these glasses can miss those of real films by about 2 eV either way. Silica's is 9.9 eV against a measured 8.9 (Afanas'ev and Stesmans, 2000), and MgO's barriers on GaN are 2.3 eV for holes and 0.1 for electrons, against a measured 1.2 and 2.8 (Supardan and colleagues, 2019)."], "caution": "Some of these results are doubtful; see the notes after them.", "quench_ps": 13.8, "partly_crystallised": true, "strongest_bragg_peak_of_the_cations": 0.643, "barriers_ev": {"electrons": 0.998, "holes": -1.121}, "r2scan_gap_at_one_k_point_ev": 0.527, "largest_force_left_ev_angstrom": 0.498, "structure_from_learned_potential": {"lattice_angstrom": [[9.567, 5.524, 0.0], [-9.567, 5.524, 0.0], [0.0, 0.0, 48.241]], "sites_fractional": [["Ga", 0.02, 0.5108, 0.5849], ["Ga", 0.1597, 0.8361, 0.5828], ["Ga", 0.9984, 0.0037, 0.5754], ["Ga", 0.1652, 0.3388, 0.5742], ["Ga", 0.3418, 0.6899, 0.5838], ["Ga", 0.3462, 0.168, 0.5866], ["Ga", 0.495, 0.509, 0.582], ["Ga", 0.6833, 0.8381, 0.5822], ["Ga", 0.488, 0.9734, 0.5827], ["Ga", 0.6732, 0.3388, 0.5831], ["Ga", 0.8338, 0.6654, 0.5736], ["Ga", 0.8315, 0.1738, 0.5824], ["N", 0.1729, 0.6787, 0.568], ["N", 0.3318, 0.9993, 0.5698], ["N", 0.1736, 0.1705, 0.5712], ["N", 0.3298, 0.5098, 0.5684], ["N", 0.5163, 0.8309, 0.566], ["N", 0.5027, 0.3409, 0.5707], ["N", 0.6666, 0.6646, 0.5672], ["N", 0.838, 0.0119, 0.5672], ["N", 0.657, 0.1607, 0.5707], ["N", 0.8451, 0.5029, 0.5688], ["N", 0.9976, 0.8379, 0.5663], ["N", 0.997, 0.3359, 0.5674], ["Ga", 0.1677, 0.6678, 0.5282], ["Ga", 0.3336, 0.9998, 0.5288], ["Ga", 0.1696, 0.1671, 0.5269], ["Ga", 0.3353, 0.5043, 0.5272], ["Ga", 0.5014, 0.833, 0.527], ["Ga", 0.5006, 0.3343, 0.5291], ["Ga", 0.6647, 0.6668, 0.5266], ["Ga", 0.8313, 0.001, 0.5268], ["Ga", 0.6641, 0.1647, 0.5289], ["Ga", 0.835, 0.4978, 0.5274], ["Ga", 0.0018, 0.8337, 0.5256], ["Ga", 0.9972, 0.3337, 0.5269], ["N", 0.0, 0.5, 0.5145], ["N", 0.1667, 0.8333, 0.5145], ["N", 0.0, 0.0, 0.5145], ["N", 0.1667, 0.3333, 0.5145], ["N", 0.3333, 0.6667, 0.5145], ["N", 0.3333, 0.1667, 0.5145], ["N", 0.5, 0.5, 0.5145], ["N", 0.6667, 0.8333, 0.5145], ["N", 0.5, 0.0, 0.5145], ["N", 0.6667, 0.3333, 0.5145], ["N", 0.8333, 0.6667, 0.5145], ["N", 0.8333, 0.1667, 0.5145], ["Ga", 0.0, 0.5, 0.4739], ["Ga", 0.1667, 0.8333, 0.4739], ["Ga", 0.0, 0.0, 0.4739], ["Ga", 0.1667, 0.3333, 0.4739], ["Ga", 0.3333, 0.6667, 0.4739], ["Ga", 0.3333, 0.1667, 0.4739], ["Ga", 0.5, 0.5, 0.4739], ["Ga", 0.6667, 0.8333, 0.4739], ["Ga", 0.5, 0.0, 0.4739], ["Ga", 0.6667, 0.3333, 0.4739], ["Ga", 0.8333, 0.6667, 0.4739], ["Ga", 0.8333, 0.1667, 0.4739], ["N", 0.1667, 0.6667, 0.4607], ["N", 0.3333, 1.0, 0.4607], ["N", 0.1667, 0.1667, 0.4607], ["N", 0.3333, 0.5, 0.4607], ["N", 0.5, 0.8333, 0.4607], ["N", 0.5, 0.3333, 0.4607], ["N", 0.6667, 0.6667, 0.4607], ["N", 0.8333, 1.0, 0.4607], ["N", 0.6667, 0.1667, 0.4607], ["N", 0.8333, 0.5, 0.4607], ["N", 0.0, 0.8333, 0.4607], ["N", 1.0, 0.3333, 0.4607], ["Ga", 0.1667, 0.6667, 0.4201], ["Ga", 0.3333, 1.0, 0.4201], ["Ga", 0.1667, 0.1667, 0.4201], ["Ga", 0.3333, 0.5, 0.4201], ["Ga", 0.5, 0.8333, 0.4201], ["Ga", 0.5, 0.3333, 0.4201], ["Ga", 0.6667, 0.6667, 0.4201], ["Ga", 0.8333, 1.0, 0.4201], ["Ga", 0.6667, 0.1667, 0.4201], ["Ga", 0.8333, 0.5, 0.4201], ["Ga", 0.0, 0.8333, 0.4201], ["Ga", 1.0, 0.3333, 0.4201], ["N", 0.0, 0.5, 0.4068], ["N", 0.1667, 0.8333, 0.4068], ["N", 0.0, 0.0, 0.4068], ["N", 0.1667, 0.3333, 0.4068], ["N", 0.3333, 0.6667, 0.4068], ["N", 0.3333, 0.1667, 0.4068], ["N", 0.5, 0.5, 0.4068], ["N", 0.6667, 0.8333, 0.4068], ["N", 0.5, 0.0, 0.4068], ["N", 0.6667, 0.3333, 0.4068], ["N", 0.8333, 0.6667, 0.4068], ["N", 0.8333, 0.1667, 0.4068], ["Ga", 0.0, 0.5, 0.3663], ["Ga", 0.1667, 0.8333, 0.3663], ["Ga", 0.0, 0.0, 0.3663], ["Ga", 0.1667, 0.3333, 0.3663], ["Ga", 0.3333, 0.6667, 0.3663], ["Ga", 0.3333, 0.1667, 0.3663], ["Ga", 0.5, 0.5, 0.3663], ["Ga", 0.6667, 0.8333, 0.3663], ["Ga", 0.5, 0.0, 0.3663], ["Ga", 0.6667, 0.3333, 0.3663], ["Ga", 0.8333, 0.6667, 0.3663], ["Ga", 0.8333, 0.1667, 0.3663], ["N", 0.1667, 0.6667, 0.353], ["N", 0.3333, 1.0, 0.353], ["N", 0.1667, 0.1667, 0.353], ["N", 0.3333, 0.5, 0.353], ["N", 0.5, 0.8333, 0.353], ["N", 0.5, 0.3333, 0.353], ["N", 0.6667, 0.6667, 0.353], ["N", 0.8333, 1.0, 0.353], ["N", 0.6667, 0.1667, 0.353], ["N", 0.8333, 0.5, 0.353], ["N", 0.0, 0.8333, 0.353], ["N", 1.0, 0.3333, 0.353], ["H", 0.3333, 1.0, 0.3318], ["H", 0.1667, 0.1667, 0.3318], ["H", 0.3333, 0.5, 0.3318], ["H", 0.5, 0.8333, 0.3318], ["H", 0.6667, 0.6667, 0.3318], ["H", 0.6667, 0.1667, 0.3318], ["H", 0.8333, 0.5, 0.3318], ["H", 0.0, 0.8333, 0.3318], ["H", 1.0, 0.3333, 0.3318], ["Ga", 0.0106, 0.4976, 0.9997], ["Ga", 0.1636, 0.8355, 0.9989], ["Ga", 0.9959, 0.0026, 0.0075], ["Ga", 0.1558, 0.3463, 0.0009], ["Ga", 0.3253, 0.6577, 0.007], ["Ga", 0.3203, 0.175, 0.996], ["Ga", 0.5017, 0.4995, 0.999], ["Ga", 0.6475, 0.8299, 0.9998], ["Ga", 0.4883, 0.0084, 0.9994], ["Ga", 0.6886, 0.3397, 0.0011], ["Ga", 0.828, 0.6719, 0.0005], ["Ga", 0.828, 0.1591, 0.9985], ["N", 0.1642, 0.6709, 0.014], ["N", 0.3218, 0.0075, 0.0123], ["N", 0.1587, 0.176, 0.0136], ["N", 0.3358, 0.4963, 0.0149], ["N", 0.4861, 0.8364, 0.014], ["N", 0.5058, 0.3324, 0.0104], ["N", 0.6597, 0.6687, 0.0134], ["N", 0.8222, 0.9916, 0.0129], ["N", 0.6641, 0.1613, 0.0132], ["N", 0.8467, 0.5141, 0.0133], ["N", 0.9989, 0.836, 0.0132], ["N", 0.9839, 0.3247, 0.0152], ["Ga", 0.1647, 0.6673, 0.0549], ["Ga", 0.332, 0.0014, 0.0531], ["Ga", 0.1684, 0.1694, 0.0545], ["Ga", 0.3345, 0.4983, 0.0553], ["Ga", 0.4996, 0.8354, 0.0547], ["Ga", 0.5007, 0.3326, 0.0525], ["Ga", 0.6653, 0.6666, 0.0539], ["Ga", 0.8303, 0.9995, 0.0545], ["Ga", 0.6666, 0.1658, 0.0538], ["Ga", 0.8352, 0.5018, 0.0539], ["Ga", 0.0001, 0.8319, 0.0546], ["Ga", 0.9974, 0.3318, 0.0548], ["N", 0.0, 0.5, 0.0671], ["N", 0.1667, 0.8333, 0.0671], ["N", 0.0, 0.0, 0.0671], ["N", 0.1667, 0.3333, 0.0671], ["N", 0.3333, 0.6667, 0.0671], ["N", 0.3333, 0.1667, 0.0671], ["N", 0.5, 0.5, 0.0671], ["N", 0.6667, 0.8333, 0.0671], ["N", 0.5, 0.0, 0.0671], ["N", 0.6667, 0.3333, 0.0671], ["N", 0.8333, 0.6667, 0.0671], ["N", 0.8333, 0.1667, 0.0671], ["Ga", 0.0, 0.5, 0.1077], ["Ga", 0.1667, 0.8333, 0.1077], ["Ga", 0.0, 0.0, 0.1077], ["Ga", 0.1667, 0.3333, 0.1077], ["Ga", 0.3333, 0.6667, 0.1077], ["Ga", 0.3333, 0.1667, 0.1077], ["Ga", 0.5, 0.5, 0.1077], ["Ga", 0.6667, 0.8333, 0.1077], ["Ga", 0.5, 0.0, 0.1077], ["Ga", 0.6667, 0.3333, 0.1077], ["Ga", 0.8333, 0.6667, 0.1077], ["Ga", 0.8333, 0.1667, 0.1077], ["N", 0.1667, 0.6667, 0.1209], ["N", 0.3333, 1.0, 0.1209], ["N", 0.1667, 0.1667, 0.1209], ["N", 0.3333, 0.5, 0.1209], ["N", 0.5, 0.8333, 0.1209], ["N", 0.5, 0.3333, 0.1209], ["N", 0.6667, 0.6667, 0.1209], ["N", 0.8333, 1.0, 0.1209], ["N", 0.6667, 0.1667, 0.1209], ["N", 0.8333, 0.5, 0.1209], ["N", 0.0, 0.8333, 0.1209], ["N", 1.0, 0.3333, 0.1209], ["Ga", 0.1667, 0.6667, 0.1615], ["Ga", 0.3333, 1.0, 0.1615], ["Ga", 0.1667, 0.1667, 0.1615], ["Ga", 0.3333, 0.5, 0.1615], ["Ga", 0.5, 0.8333, 0.1615], ["Ga", 0.5, 0.3333, 0.1615], ["Ga", 0.6667, 0.6667, 0.1615], ["Ga", 0.8333, 1.0, 0.1615], ["Ga", 0.6667, 0.1667, 0.1615], ["Ga", 0.8333, 0.5, 0.1615], ["Ga", 0.0, 0.8333, 0.1615], ["Ga", 1.0, 0.3333, 0.1615], ["N", 0.0, 0.5, 0.1748], ["N", 0.1667, 0.8333, 0.1748], ["N", 0.0, 0.0, 0.1748], ["N", 0.1667, 0.3333, 0.1748], ["N", 0.3333, 0.6667, 0.1748], ["N", 0.3333, 0.1667, 0.1748], ["N", 0.5, 0.5, 0.1748], ["N", 0.6667, 0.8333, 0.1748], ["N", 0.5, 0.0, 0.1748], ["N", 0.6667, 0.3333, 0.1748], ["N", 0.8333, 0.6667, 0.1748], ["N", 0.8333, 0.1667, 0.1748], ["Ga", 0.0, 0.5, 0.2153], ["Ga", 0.1667, 0.8333, 0.2153], ["Ga", 0.0, 0.0, 0.2153], ["Ga", 0.1667, 0.3333, 0.2153], ["Ga", 0.3333, 0.6667, 0.2153], ["Ga", 0.3333, 0.1667, 0.2153], ["Ga", 0.5, 0.5, 0.2153], ["Ga", 0.6667, 0.8333, 0.2153], ["Ga", 0.5, 0.0, 0.2153], ["Ga", 0.6667, 0.3333, 0.2153], ["Ga", 0.8333, 0.6667, 0.2153], ["Ga", 0.8333, 0.1667, 0.2153], ["N", 0.1667, 0.6667, 0.2286], ["N", 0.3333, 1.0, 0.2286], ["N", 0.1667, 0.1667, 0.2286], ["N", 0.3333, 0.5, 0.2286], ["N", 0.5, 0.8333, 0.2286], ["N", 0.5, 0.3333, 0.2286], ["N", 0.6667, 0.6667, 0.2286], ["N", 0.8333, 1.0, 0.2286], ["N", 0.6667, 0.1667, 0.2286], ["N", 0.8333, 0.5, 0.2286], ["N", 0.0, 0.8333, 0.2286], ["N", 1.0, 0.3333, 0.2286], ["H", 0.3333, 1.0, 0.2498], ["H", 0.1667, 0.1667, 0.2498], ["H", 0.3333, 0.5, 0.2498], ["H", 0.5, 0.8333, 0.2498], ["H", 0.6667, 0.6667, 0.2498], ["H", 0.6667, 0.1667, 0.2498], ["H", 0.8333, 0.5, 0.2498], ["H", 0.0, 0.8333, 0.2498], ["H", 1.0, 0.3333, 0.2498], ["N", 0.2139, 0.7249, 0.7289], ["N", 0.9837, 0.5379, 0.9146], ["Lu", 0.3031, 0.7998, 0.818], ["O", 0.8147, 0.7034, 0.9632], ["O", 0.878, 0.751, 0.7394], ["Lu", 0.254, 0.4674, 0.8216], ["O", 0.7429, 0.2222, 0.9113], ["Lu", 0.5916, 0.1049, 0.817], ["Sr", 0.3599, 0.9903, 0.7529], ["N", 0.1748, 0.0181, 0.7241], ["O", 0.1945, 0.8668, 0.7913], ["O", 0.7028, 0.2834, 0.6761], ["O", 0.7637, 0.6341, 0.9057], ["O", 0.4662, 0.5435, 0.6187], ["Lu", 0.8855, 0.388, 0.6451], ["O", 0.0321, 0.3888, 0.8398], ["O", 0.9593, 0.9498, 0.6648], ["O", 0.3729, 0.1686, 0.624], ["N", 0.4125, 0.8357, 0.616], ["Sr", 0.5426, 0.4057, 0.6446], ["Lu", 0.6517, 0.6995, 0.9388], ["O", 0.7487, 0.8495, 0.786], ["Lu", 0.2427, 0.0158, 0.9351], ["N", 0.0648, 0.9523, 0.8417], ["N", 0.1474, 0.469, 0.9697], ["Sr", 0.3343, 0.2957, 0.7545], ["Lu", 0.9305, 0.3545, 0.9403], ["N", 0.7698, 0.5041, 0.7895], ["Lu", 0.6859, 0.6281, 0.7666], ["Lu", 0.8666, 0.4392, 0.8247], ["N", 0.8938, 0.3991, 0.7315], ["Lu", 0.8882, 0.7795, 0.8662], ["Sr", 0.0102, 0.2976, 0.7658], ["O", 0.3829, 0.5775, 0.9139], ["N", 0.7531, 0.8448, 0.6188], ["Lu", 0.5336, 0.7415, 0.6399], ["O", 0.4705, 0.866, 0.7887], ["Sr", 0.7742, 0.5132, 0.703], ["O", 0.3506, 0.6569, 0.8453], ["O", 0.3836, 0.0064, 0.8401], ["Sr", 0.0212, 0.6561, 0.7676], ["Lu", 0.7861, 0.4538, 0.8888], ["Lu", 0.4994, 0.1251, 0.8793], ["O", 0.5882, 0.4573, 0.7374], ["O", 0.4978, 0.5049, 0.96], ["Sr", 0.5489, 0.3102, 0.9442], ["Lu", 0.1931, 0.7277, 0.6431], ["O", 0.4742, 0.027, 0.9613], ["Lu", 0.6423, 0.0299, 0.9372], ["Lu", 0.8936, 0.7563, 0.6455], ["O", 0.9869, 0.3225, 0.677], ["N", 0.281, 0.1999, 0.9582], ["Lu", 0.7977, 0.2128, 0.7063], ["Sr", 0.4459, 0.5274, 0.7041], ["Lu", 0.0072, 0.986, 0.7506], ["Sr", 0.524, 0.0845, 0.6452], ["O", 0.8478, 0.1358, 0.9601], ["Sr", 0.5387, 0.3942, 0.8198], ["Sr", 0.4916, 0.4954, 0.8795], ["Lu", 0.8372, 0.0258, 0.6447], ["Lu", 0.9453, 0.052, 0.9212], ["Lu", 0.6815, 0.3115, 0.7636], ["Sr", 0.2191, 0.1009, 0.6724], ["Lu", 0.1635, 0.1132, 0.8717], ["N", 0.6557, 0.9725, 0.8393], ["O", 0.5671, 0.3446, 0.8958], ["Sr", 0.9117, 0.0398, 0.8193], ["O", 0.7095, 0.3654, 0.6201], ["O", 0.8946, 0.5942, 0.8549], ["O", 0.3225, 0.1134, 0.8971], ["N", 0.454, 0.5548, 0.7928], ["Sr", 0.4474, 0.8539, 0.7008], ["O", 0.6537, 0.9397, 0.6682], ["Lu", 0.6782, 0.9835, 0.7614], ["N", 0.7638, 0.1891, 0.786], ["O", 0.8669, 0.0619, 0.7343], ["Sr", 0.8357, 0.1853, 0.8682], ["O", 0.5847, 0.8195, 0.9633], ["O", 0.0854, 0.8114, 0.6185], ["O", 0.6885, 0.6458, 0.67], ["O", 0.9597, 0.075, 0.8783], ["O", 0.347, 0.6471, 0.6676], ["O", 0.6016, 0.0783, 0.7307], ["O", 0.0787, 0.294, 0.9182], ["O", 0.4682, 0.947, 0.9067], ["Sr", 0.3269, 0.746, 0.9429], ["Sr", 0.151, 0.508, 0.8837], ["Lu", 0.2679, 0.3952, 0.9432], ["Lu", 0.1021, 0.5057, 0.7098], ["N", 0.4681, 0.1954, 0.7868], ["O", 0.1881, 0.5912, 0.794], ["O", 0.7663, 0.3569, 0.9659], ["O", 0.1555, 0.8154, 0.96], ["N", 0.0388, 0.9204, 0.9147], ["Lu", 0.2302, 0.0513, 0.8102], ["Lu", 0.9607, 0.7119, 0.9327], ["Lu", 0.5872, 0.7665, 0.817], ["O", 0.8452, 0.1898, 0.6209], ["O", 0.2935, 0.9137, 0.6735], ["O", 0.5536, 0.7609, 0.7348], ["N", 0.2338, 0.4571, 0.7353], ["N", 0.6889, 0.2859, 0.8478], ["N", 0.1138, 0.1331, 0.7841], ["Lu", 0.3491, 0.6416, 0.7607], ["O", 0.7257, 0.9051, 0.9163], ["Sr", 0.2163, 0.4166, 0.646], ["O", 0.6722, 0.7011, 0.851], ["Lu", 0.1232, 0.8185, 0.7036], ["Sr", 0.7694, 0.8432, 0.7041], ["Sr", 0.5484, 0.8213, 0.8787], ["N", 0.9917, 0.6488, 0.6713], ["N", 0.0825, 0.5169, 0.6212], ["O", 0.3467, 0.3416, 0.6734], ["O", 0.2986, 0.3246, 0.8487]]}, "structure_after_r2scan": {"lattice_angstrom": [[9.567, 5.524, 0.0], [-9.567, 5.524, 0.0], [0.0, 0.0, 48.241]], "sites_fractional": [["Ga", 0.0204, 0.5058, 0.5845], ["Ga", 0.1584, 0.8319, 0.5818], ["Ga", 0.9755, 0.9829, 0.5838], ["Ga", 0.1595, 0.3361, 0.5775], ["Ga", 0.3439, 0.6846, 0.5845], ["Ga", 0.3422, 0.1624, 0.5869], ["Ga", 0.4944, 0.5036, 0.5814], ["Ga", 0.6884, 0.8389, 0.581], ["Ga", 0.4871, 0.9689, 0.5827], ["Ga", 0.673, 0.3342, 0.5828], ["Ga", 0.8351, 0.6673, 0.5754], ["Ga", 0.8271, 0.1666, 0.5812], ["N", 0.1743, 0.6748, 0.5682], ["N", 0.3313, 0.995, 0.5696], ["N", 0.1639, 0.1623, 0.574], ["N", 0.3283, 0.5045, 0.5687], ["N", 0.5163, 0.8273, 0.5659], ["N", 0.5016, 0.3362, 0.5705], ["N", 0.6656, 0.6618, 0.5672], ["N", 0.8365, 0.0106, 0.5657], ["N", 0.6539, 0.157, 0.5699], ["N", 0.8443, 0.5025, 0.5692], ["N", 0.9982, 0.8364, 0.5664], ["N", 0.9931, 0.3316, 0.5669], ["Ga", 0.168, 0.6677, 0.5284], ["Ga", 0.3335, 0.9995, 0.5289], ["Ga", 0.1662, 0.1644, 0.5293], ["Ga", 0.3335, 0.5027, 0.5279], ["Ga", 0.5018, 0.8327, 0.5271], ["Ga", 0.5001, 0.3334, 0.5293], ["Ga", 0.6652, 0.6665, 0.5269], ["Ga", 0.8336, 0.0015, 0.5268], ["Ga", 0.664, 0.164, 0.5289], ["Ga", 0.8354, 0.4989, 0.528], ["Ga", 0.0015, 0.8352, 0.5267], ["Ga", 0.9977, 0.333, 0.5271], ["N", 0.0, 0.5, 0.5145], ["N", 0.1667, 0.8333, 0.5145], ["N", 0.0, 0.0, 0.5145], ["N", 0.1667, 0.3333, 0.5145], ["N", 0.3333, 0.6667, 0.5145], ["N", 0.3333, 0.1667, 0.5145], ["N", 0.5, 0.5, 0.5145], ["N", 0.6667, 0.8333, 0.5145], ["N", 0.5, 0.0, 0.5145], ["N", 0.6667, 0.3333, 0.5145], ["N", 0.8333, 0.6667, 0.5145], ["N", 0.8333, 0.1667, 0.5145], ["Ga", 0.0, 0.5, 0.4739], ["Ga", 0.1667, 0.8333, 0.4739], ["Ga", 0.0, 0.0, 0.4739], ["Ga", 0.1667, 0.3333, 0.4739], ["Ga", 0.3333, 0.6667, 0.4739], ["Ga", 0.3333, 0.1667, 0.4739], ["Ga", 0.5, 0.5, 0.4739], ["Ga", 0.6667, 0.8333, 0.4739], ["Ga", 0.5, 0.0, 0.4739], ["Ga", 0.6667, 0.3333, 0.4739], ["Ga", 0.8333, 0.6667, 0.4739], ["Ga", 0.8333, 0.1667, 0.4739], ["N", 0.1667, 0.6667, 0.4607], ["N", 0.3333, 1.0, 0.4607], ["N", 0.1667, 0.1667, 0.4607], ["N", 0.3333, 0.5, 0.4607], ["N", 0.5, 0.8333, 0.4607], ["N", 0.5, 0.3333, 0.4607], ["N", 0.6667, 0.6667, 0.4607], ["N", 0.8333, 1.0, 0.4607], ["N", 0.6667, 0.1667, 0.4607], ["N", 0.8333, 0.5, 0.4607], ["N", 0.0, 0.8333, 0.4607], ["N", 1.0, 0.3333, 0.4607], ["Ga", 0.1667, 0.6667, 0.4201], ["Ga", 0.3333, 1.0, 0.4201], ["Ga", 0.1667, 0.1667, 0.4201], ["Ga", 0.3333, 0.5, 0.4201], ["Ga", 0.5, 0.8333, 0.4201], ["Ga", 0.5, 0.3333, 0.4201], ["Ga", 0.6667, 0.6667, 0.4201], ["Ga", 0.8333, 1.0, 0.4201], ["Ga", 0.6667, 0.1667, 0.4201], ["Ga", 0.8333, 0.5, 0.4201], ["Ga", 0.0, 0.8333, 0.4201], ["Ga", 1.0, 0.3333, 0.4201], ["N", 0.0, 0.5, 0.4068], ["N", 0.1667, 0.8333, 0.4068], ["N", 0.0, 0.0, 0.4068], ["N", 0.1667, 0.3333, 0.4068], ["N", 0.3333, 0.6667, 0.4068], ["N", 0.3333, 0.1667, 0.4068], ["N", 0.5, 0.5, 0.4068], ["N", 0.6667, 0.8333, 0.4068], ["N", 0.5, 0.0, 0.4068], ["N", 0.6667, 0.3333, 0.4068], ["N", 0.8333, 0.6667, 0.4068], ["N", 0.8333, 0.1667, 0.4068], ["Ga", 0.0, 0.5, 0.3663], ["Ga", 0.1667, 0.8333, 0.3663], ["Ga", 0.0, 0.0, 0.3663], ["Ga", 0.1667, 0.3333, 0.3663], ["Ga", 0.3333, 0.6667, 0.3663], ["Ga", 0.3333, 0.1667, 0.3663], ["Ga", 0.5, 0.5, 0.3663], ["Ga", 0.6667, 0.8333, 0.3663], ["Ga", 0.5, 0.0, 0.3663], ["Ga", 0.6667, 0.3333, 0.3663], ["Ga", 0.8333, 0.6667, 0.3663], ["Ga", 0.8333, 0.1667, 0.3663], ["N", 0.1667, 0.6667, 0.353], ["N", 0.3333, 1.0, 0.353], ["N", 0.1667, 0.1667, 0.353], ["N", 0.3333, 0.5, 0.353], ["N", 0.5, 0.8333, 0.353], ["N", 0.5, 0.3333, 0.353], ["N", 0.6667, 0.6667, 0.353], ["N", 0.8333, 1.0, 0.353], ["N", 0.6667, 0.1667, 0.353], ["N", 0.8333, 0.5, 0.353], ["N", 0.0, 0.8333, 0.353], ["N", 1.0, 0.3333, 0.353], ["H", 0.3333, 1.0, 0.3318], ["H", 0.1667, 0.1667, 0.3318], ["H", 0.3333, 0.5, 0.3318], ["H", 0.5, 0.8333, 0.3318], ["H", 0.6667, 0.6667, 0.3318], ["H", 0.6667, 0.1667, 0.3318], ["H", 0.8333, 0.5, 0.3318], ["H", 0.0, 0.8333, 0.3318], ["H", 1.0, 0.3333, 0.3318], ["Ga", 0.9798, 0.4934, 0.0009], ["Ga", 0.1673, 0.8336, 0.9981], ["Ga", 0.9993, 0.0061, 0.006], ["Ga", 0.1702, 0.3562, 0.0001], ["Ga", 0.3134, 0.6428, 0.9998], ["Ga", 0.3297, 0.1787, 0.9967], ["Ga", 0.5099, 0.503, 1.0], ["Ga", 0.6504, 0.8314, 0.9994], ["Ga", 0.4928, 0.0067, 0.9983], ["Ga", 0.6888, 0.3394, 0.0031], ["Ga", 0.8308, 0.6778, 0.9991], ["Ga", 0.8347, 0.163, 0.9985], ["N", 0.1548, 0.6618, 0.0126], ["N", 0.3267, 0.0064, 0.012], ["N", 0.1627, 0.1786, 0.013], ["N", 0.345, 0.4994, 0.016], ["N", 0.4805, 0.829, 0.0118], ["N", 0.5107, 0.3337, 0.0119], ["N", 0.6665, 0.6749, 0.0135], ["N", 0.8258, 0.9946, 0.0134], ["N", 0.6684, 0.1614, 0.0135], ["N", 0.8337, 0.5177, 0.0159], ["N", 0.003, 0.8394, 0.0124], ["N", 0.9934, 0.3335, 0.0134], ["Ga", 0.1655, 0.6665, 0.0533], ["Ga", 0.3326, 0.0011, 0.0526], ["Ga", 0.1683, 0.1699, 0.0539], ["Ga", 0.3355, 0.5004, 0.055], ["Ga", 0.4965, 0.8327, 0.0527], ["Ga", 0.501, 0.3334, 0.0529], ["Ga", 0.6663, 0.6675, 0.0536], ["Ga", 0.8306, 0.999, 0.0542], ["Ga", 0.6665, 0.1647, 0.0538], ["Ga", 0.8341, 0.5029, 0.0552], ["Ga", 0.0005, 0.8321, 0.0538], ["Ga", 0.9992, 0.333, 0.0539], ["N", 0.0, 0.5, 0.0671], ["N", 0.1667, 0.8333, 0.0671], ["N", 0.0, 0.0, 0.0671], ["N", 0.1667, 0.3333, 0.0671], ["N", 0.3333, 0.6667, 0.0671], ["N", 0.3333, 0.1667, 0.0671], ["N", 0.5, 0.5, 0.0671], ["N", 0.6667, 0.8333, 0.0671], ["N", 0.5, 0.0, 0.0671], ["N", 0.6667, 0.3333, 0.0671], ["N", 0.8333, 0.6667, 0.0671], ["N", 0.8333, 0.1667, 0.0671], ["Ga", 0.0, 0.5, 0.1077], ["Ga", 0.1667, 0.8333, 0.1077], ["Ga", 0.0, 0.0, 0.1077], ["Ga", 0.1667, 0.3333, 0.1077], ["Ga", 0.3333, 0.6667, 0.1077], ["Ga", 0.3333, 0.1667, 0.1077], ["Ga", 0.5, 0.5, 0.1077], ["Ga", 0.6667, 0.8333, 0.1077], ["Ga", 0.5, 0.0, 0.1077], ["Ga", 0.6667, 0.3333, 0.1077], ["Ga", 0.8333, 0.6667, 0.1077], ["Ga", 0.8333, 0.1667, 0.1077], ["N", 0.1667, 0.6667, 0.1209], ["N", 0.3333, 1.0, 0.1209], ["N", 0.1667, 0.1667, 0.1209], ["N", 0.3333, 0.5, 0.1209], ["N", 0.5, 0.8333, 0.1209], ["N", 0.5, 0.3333, 0.1209], ["N", 0.6667, 0.6667, 0.1209], ["N", 0.8333, 1.0, 0.1209], ["N", 0.6667, 0.1667, 0.1209], ["N", 0.8333, 0.5, 0.1209], ["N", 0.0, 0.8333, 0.1209], ["N", 1.0, 0.3333, 0.1209], ["Ga", 0.1667, 0.6667, 0.1615], ["Ga", 0.3333, 1.0, 0.1615], ["Ga", 0.1667, 0.1667, 0.1615], ["Ga", 0.3333, 0.5, 0.1615], ["Ga", 0.5, 0.8333, 0.1615], ["Ga", 0.5, 0.3333, 0.1615], ["Ga", 0.6667, 0.6667, 0.1615], ["Ga", 0.8333, 1.0, 0.1615], ["Ga", 0.6667, 0.1667, 0.1615], ["Ga", 0.8333, 0.5, 0.1615], ["Ga", 0.0, 0.8333, 0.1615], ["Ga", 1.0, 0.3333, 0.1615], ["N", 0.0, 0.5, 0.1748], ["N", 0.1667, 0.8333, 0.1748], ["N", 0.0, 0.0, 0.1748], ["N", 0.1667, 0.3333, 0.1748], ["N", 0.3333, 0.6667, 0.1748], ["N", 0.3333, 0.1667, 0.1748], ["N", 0.5, 0.5, 0.1748], ["N", 0.6667, 0.8333, 0.1748], ["N", 0.5, 0.0, 0.1748], ["N", 0.6667, 0.3333, 0.1748], ["N", 0.8333, 0.6667, 0.1748], ["N", 0.8333, 0.1667, 0.1748], ["Ga", 0.0, 0.5, 0.2153], ["Ga", 0.1667, 0.8333, 0.2153], ["Ga", 0.0, 0.0, 0.2153], ["Ga", 0.1667, 0.3333, 0.2153], ["Ga", 0.3333, 0.6667, 0.2153], ["Ga", 0.3333, 0.1667, 0.2153], ["Ga", 0.5, 0.5, 0.2153], ["Ga", 0.6667, 0.8333, 0.2153], ["Ga", 0.5, 0.0, 0.2153], ["Ga", 0.6667, 0.3333, 0.2153], ["Ga", 0.8333, 0.6667, 0.2153], ["Ga", 0.8333, 0.1667, 0.2153], ["N", 0.1667, 0.6667, 0.2286], ["N", 0.3333, 1.0, 0.2286], ["N", 0.1667, 0.1667, 0.2286], ["N", 0.3333, 0.5, 0.2286], ["N", 0.5, 0.8333, 0.2286], ["N", 0.5, 0.3333, 0.2286], ["N", 0.6667, 0.6667, 0.2286], ["N", 0.8333, 1.0, 0.2286], ["N", 0.6667, 0.1667, 0.2286], ["N", 0.8333, 0.5, 0.2286], ["N", 0.0, 0.8333, 0.2286], ["N", 1.0, 0.3333, 0.2286], ["H", 0.3333, 1.0, 0.2498], ["H", 0.1667, 0.1667, 0.2498], ["H", 0.3333, 0.5, 0.2498], ["H", 0.5, 0.8333, 0.2498], ["H", 0.6667, 0.6667, 0.2498], ["H", 0.6667, 0.1667, 0.2498], ["H", 0.8333, 0.5, 0.2498], ["H", 0.0, 0.8333, 0.2498], ["H", 1.0, 0.3333, 0.2498], ["N", 0.2199, 0.7018, 0.7278], ["N", 0.0233, 0.5528, 0.9156], ["Lu", 0.307, 0.7589, 0.8172], ["O", 0.828, 0.6974, 0.9611], ["O", 0.8959, 0.7195, 0.7362], ["Lu", 0.2663, 0.4317, 0.8189], ["O", 0.7892, 0.239, 0.914], ["Lu", 0.5903, 0.0621, 0.8155], ["Sr", 0.3622, 0.9554, 0.7541], ["N", 0.1855, 0.9963, 0.7256], ["O", 0.1938, 0.8309, 0.7929], ["O", 0.717, 0.2661, 0.6754], ["O", 0.799, 0.6386, 0.9004], ["O", 0.4766, 0.5366, 0.6185], ["Lu", 0.8897, 0.3671, 0.6439], ["O", 0.0337, 0.3341, 0.8326], ["O", 0.9722, 0.9367, 0.6666], ["O", 0.3844, 0.1617, 0.6235], ["N", 0.4216, 0.8278, 0.6164], ["Sr", 0.5541, 0.3971, 0.6441], ["Lu", 0.664, 0.7039, 0.9357], ["O", 0.7702, 0.8252, 0.7826], ["Lu", 0.2642, 0.0296, 0.937], ["N", 0.053, 0.9285, 0.8429], ["N", 0.2108, 0.5027, 0.9692], ["Sr", 0.3428, 0.2625, 0.7532], ["Lu", 0.967, 0.3706, 0.9417], ["N", 0.7798, 0.4695, 0.7873], ["Lu", 0.7068, 0.5967, 0.7648], ["Lu", 0.8657, 0.3799, 0.8215], ["N", 0.9137, 0.3739, 0.7289], ["Lu", 0.8833, 0.722, 0.857], ["Sr", 0.0249, 0.275, 0.7639], ["O", 0.4445, 0.5872, 0.9141], ["N", 0.8237, 0.866, 0.613], ["Lu", 0.5489, 0.7275, 0.6424], ["O", 0.4784, 0.8363, 0.7878], ["Sr", 0.7918, 0.4867, 0.7031], ["O", 0.3354, 0.609, 0.8467], ["O", 0.3843, 0.9719, 0.8405], ["Sr", 0.0326, 0.6185, 0.7671], ["Lu", 0.8105, 0.4309, 0.8885], ["Lu", 0.4982, 0.1094, 0.8767], ["O", 0.599, 0.441, 0.7346], ["O", 0.5312, 0.5133, 0.9617], ["Sr", 0.5809, 0.3139, 0.9445], ["Lu", 0.197, 0.7161, 0.6429], ["O", 0.5021, 0.0508, 0.9608], ["Lu", 0.6596, 0.027, 0.9368], ["Lu", 0.9088, 0.7518, 0.6449], ["O", 0.9745, 0.2541, 0.6702], ["N", 0.3121, 0.2161, 0.9595], ["Lu", 0.8098, 0.186, 0.705], ["Sr", 0.4615, 0.5115, 0.7044], ["Lu", 0.0139, 0.9575, 0.7522], ["Sr", 0.535, 0.0723, 0.6443], ["O", 0.8659, 0.1405, 0.9612], ["Sr", 0.5522, 0.3677, 0.8174], ["Sr", 0.5031, 0.4662, 0.8773], ["Lu", 0.8675, 0.0402, 0.6471], ["Lu", 0.9699, 0.0753, 0.9233], ["Lu", 0.6861, 0.2687, 0.7625], ["Sr", 0.2295, 0.0853, 0.675], ["Lu", 0.1603, 0.0831, 0.874], ["N", 0.6586, 0.9259, 0.8376], ["O", 0.5959, 0.3366, 0.8967], ["Sr", 0.9317, 0.0511, 0.8188], ["O", 0.7188, 0.357, 0.6195], ["O", 0.9153, 0.5476, 0.8518], ["O", 0.3387, 0.1149, 0.8981], ["N", 0.4655, 0.5273, 0.791], ["Sr", 0.4539, 0.84, 0.7005], ["O", 0.6732, 0.9289, 0.6673], ["Lu", 0.69, 0.957, 0.7599], ["N", 0.7736, 0.1613, 0.7865], ["O", 0.8782, 0.038, 0.7338], ["Sr", 0.7975, 0.1133, 0.8711], ["O", 0.6175, 0.8319, 0.9619], ["O", 0.0937, 0.7995, 0.6181], ["O", 0.6894, 0.6502, 0.6647], ["O", 0.0149, 0.1446, 0.8818], ["O", 0.3676, 0.6334, 0.6679], ["O", 0.6164, 0.0621, 0.7309], ["O", 0.1129, 0.312, 0.9247], ["O", 0.5049, 0.9557, 0.9035], ["Sr", 0.2939, 0.7169, 0.9342], ["Sr", 0.1329, 0.4338, 0.8783], ["Lu", 0.3138, 0.4105, 0.9434], ["Lu", 0.1252, 0.4927, 0.7096], ["N", 0.4793, 0.1619, 0.7861], ["O", 0.2033, 0.562, 0.7926], ["O", 0.8105, 0.3782, 0.9713], ["O", 0.1731, 0.8218, 0.9594], ["N", 0.0631, 0.9481, 0.9179], ["Lu", 0.2284, 0.0167, 0.8117], ["Lu", 0.976, 0.7238, 0.9294], ["Lu", 0.6092, 0.7379, 0.8133], ["O", 0.8263, 0.166, 0.6194], ["O", 0.2947, 0.8927, 0.673], ["O", 0.5642, 0.7493, 0.7332], ["N", 0.2482, 0.435, 0.7341], ["N", 0.6898, 0.2436, 0.848], ["N", 0.1259, 0.1107, 0.7842], ["Lu", 0.3682, 0.6162, 0.7605], ["O", 0.7493, 0.9188, 0.913], ["Sr", 0.2331, 0.4041, 0.6458], ["O", 0.67, 0.6427, 0.8454], ["Lu", 0.1204, 0.7939, 0.7046], ["Sr", 0.7826, 0.825, 0.7035], ["Sr", 0.5346, 0.7869, 0.8768], ["N", 0.9958, 0.6282, 0.6692], ["N", 0.0938, 0.4949, 0.6195], ["O", 0.36, 0.3279, 0.6731], ["O", 0.3107, 0.2958, 0.8481]]}, "definitions": "The barrier for holes is the channel's valence edge less the insulator's, and that for electrons is the insulator's conduction edge less the channel's. By our own rule, the glass's valence edge passes over one filled level for every 20 anions, which in oxides usually puts it 0.2 to 0.7 eV under the highest, and with nitrogen can put it further. Its conduction edge passes over up to as many empty levels that are spread over fewer than ten atoms.", "notes_on_the_results": {"caveats": ["Half or more of this design's stacks partly crystallised, so its mean barriers aren't those of a wholly amorphous insulator."]}, "run_times": ["r²SCAN and HSE06 on the channel's crystal (4 atoms): 11 s on 16 vCPUs (Intel Xeon).", "melt, quench and vibrations of the glass with PET-MAD, 6 runs (100 atoms): 1,639 to 1,878 s each on 4 vCPUs (AMD EPYC).", "r²SCAN relaxation of the glass in the DFT code, 6 runs (100 atoms): 464 to 709 s each on 16 vCPUs (AMD EPYC, Intel Xeon).", "levels of the glass in the DFT code, once with HSE06 and twice with dielectric-dependent PBE0, 6 runs (100 atoms): 553 to 1,160 s each on 16 vCPUs (AMD EPYC, Intel Xeon).", "melt and quench of the insulator on the channel with PET-MAD, 10 runs (282 atoms): 758 to 1,729 s each on 16 vCPUs (AMD EPYC, Intel Xeon).", "r²SCAN relaxation of the stack in the DFT code, 10 runs (372 atoms): 607 to 1,514 s each on 16 vCPUs (AMD EPYC, Intel Xeon)."]}